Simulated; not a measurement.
{"formula": "Ca3Ni4Ge4", "space_group": "I-43m", "property": "electric field gradients and quadrupole couplings", "method": {"name": "r²SCAN", "program": "our DFT code", "known_error": "In our tests on 74 crystals, 83 quadrupole couplings of various elements lay typically 10% from the measured ones, and within 25% four times in five, though small ones can be far off."}, "notes": ["The gradients are for atoms at rest. Vzz is the tensor's principal value of largest size. A coupling is the size of eQVzz/h, for the isotope's tabulated quadrupole moment Q (Stone, IAEA, INDC(NDS)-0833, 2021).", "The gradient at Ni is less sure than the known error says. In our repeats of gradients over 0.3 × 10²¹ V/m² that passed our other checks, our DFT code's and VASP's sizes differed by over a quarter at 17 of 48 sites of Ni and 12 of 44 of Ir, against 4% of all others."], "caution": "Some of these results are doubtful; see the notes after them.", "values": {"sites": {"Ca": {"Vzz_1e21_V_per_m2": -5.47, "asymmetry": 0.0, "Vzz_axis": "along ⟨100⟩", "isotope": "43Ca", "quadrupole_coupling_size_MHz": 5.39, "highest_NQR_line_MHz": 1.16}, "Ni": {"Vzz_1e21_V_per_m2": -0.4, "asymmetry": 0.0, "isotope": "61Ni", "quadrupole_coupling_size_MHz": 1.58, "highest_NQR_line_MHz": 0.788}, "Ge": {"Vzz_1e21_V_per_m2": -11.4, "asymmetry": 0.0, "isotope": "73Ge", "quadrupole_coupling_size_MHz": 53.9, "highest_NQR_line_MHz": 8.98}}}, "structure": {"cell": {"a": 7.291}, "sites": [["Ca", "6b", 0, 0.5, 0.5], ["Ni", "8c", 0.13, 0.13, 0.13], ["Ge", "8c", 0.3103, 0.3103, 0.3103]], "relaxed_in": "r²SCAN", "starting_structure": "a calculated one from the Alexandria database"}, "ground_state": {"method": "r²SCAN", "program": "our DFT code", "energy_above_hull_meV_per_atom": 0, "magnetic_order": "none"}, "notes_on_the_results": {"notes": ["Among the atoms of Ca, Vzz lies along 3 different directions.", "At Ni and Ge, a coarser mesh of k-points may change the gradient by up to a quarter, or by 0.04 × 10²¹ V/m² where it is small."]}, "run_times": {"this_property": ["Our DFT code, r²SCAN single point with electric field gradients, 2 runs (11 atoms): 18 s (8×8×8 k-mesh) and 26 s (10×10×10 k-mesh) on 4 vCPUs (AMD EPYC)."]}}